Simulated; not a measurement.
{"formula": "Sb2Te3", "space_group": "R-3m", "property": "the electronic and static permittivities, Born charges and optical vibrations at Γ", "method": {"name": "the dielectric response, starting from the crystal as relaxed in BLYP", "program": "our DFT code", "run_in": "BLYP", "as_run": ["Our DFT code calculated the response to a field and the vibrations at Γ by perturbation theory in BLYP, for the relaxed crystal."], "by_quantity": ["birefringence: BLYP, of the electrons alone, at long wavelengths; in size", "refractive index: BLYP, of the electrons alone, at long wavelengths"], "in_general": "Perturbation theory gives the electronic permittivity and, except in most magnets, the Born charges. Where it can't take the ground state's functional, another stands in. Harmonic vibrations give the ions' part. Against measurements, r²SCAN's electronic permittivity was typically 5% off (HSE06's 2%), at worst 31% high or 66% low, and the top frequency 3%. Across 120 crystals, r²SCAN's static permittivity was typically 4% off below 20, and 21% above. Our DFT code gives the electrons' response and force constants. A repeat uses VASP. Our own scripts take slopes where runs give only forces or Berry phases, impose symmetry and sum rules, find the modes, and apply Gonze and Lee's formulas.", "caveats": ["In our tests r²SCAN's ε∞ was 7% above measurement in GaAs, but 29% in Cu₂O, whose band edge has d states."]}, "notes": ["Our DFT code calculated the response to a field and the vibrations at Γ by perturbation theory in BLYP, for the relaxed crystal."], "caution": "Some of these results are doubtful; see the notes after them.", "values": {"electronic_permittivity": 14.88, "static_permittivity": 175.8, "refractive_index": 3.858, "birefringence": 3.016, "lowest_optical_vibration_at_Γ_in_cm⁻¹": 34, "highest_vibration_at_Γ_without_the_longitudinal_shift_in_cm⁻¹": 154, "highest_vibration_at_Γ_with_the_longitudinal_shift_in_cm⁻¹": 154}, "structure": {"cell": {"a": 4.456, "c": 49.912}, "sites": [["Sb", "6c", 0, 0, 0.3746], ["Te", "3a", 0, 0, 0], ["Te", "6c", 0, 0, 0.2582]], "relaxed_in": "BLYP", "starting_structure": "a measured one from the Crystallography Open Database"}, "notes_on_the_results": {"notes": ["Electronic permittivity ε∞, with the ions held: 21.08 in the plane of a and b and 2.48 along c, with a mean of 14.88. Well below the gap and above the vibrations, the mean gives a refractive index of 3.858, and the birefringence is 3.016, with the lower index for a field along c. In BLYP, whose gaps are usually too narrow, the least direct gap is only 0.89 eV, so the index and the figures that follow from it may be too large. In our tests r²SCAN's ε∞ was 7% above measurement in GaAs, but 29% in Cu₂O, whose band edge has d states.", "Born charges in e, as means over directions: Sb +5.45 (principal values +0.44, +7.95 and +7.95), Te1 −4.12 (principal values −5.89, −5.89 and −0.57), Te2 −3.39 (principal values −5.00, −5.00 and −0.15).", "Static permittivity, with the ions free and the cell held: 262 in the plane of a and b and 2.54 along c, with a mean of 176. Of the 161 that the ions add to the mean, 160 comes from the vibration at 34 cm⁻¹ (kinetic energy 58% Sb and 42% Te). The polar vibrations' mean frequency, weighted by what each adds and taken over inverse squares, is 34 cm⁻¹.", "Optical vibrations at Γ, without the longitudinal shift, in cm⁻¹: 34* (×2), 38 (×2), 57, 91* (×2), 99 (×2), 103*, 144*, 154. Those marked * are infrared-active. The lowest one's kinetic energy is 58% Sb and 42% Te, and the highest one's 62% Sb and 38% Te. With the field that a long polar wave brings, the polar vibrations reach 145 cm⁻¹ at most, so the highest frequency is still the 154 of one that isn't polar."], "on_the_method": {"caveats": ["In BLYP, whose gaps are usually too narrow, the least direct gap is only 0.89 eV, so the index and the figures that follow from it may be too large.", "Its layers, chains or molecules are all but unbound in this functional, so its volume probably depends on where the relaxation stopped."]}}, "run_times": {"this_calculation": ["Our DFT code, BLYP DFPT Γ-point phonons, permittivity and Born charges with their ground state (5 atoms, 100 k-points, 1,600-point k-mesh for the field's response in a reduced basis): 31 min on 16 vCPUs (Intel Xeon).", "Our DFT code, BLYP DFPT Γ-point phonons with their ground state (5 atoms, 361 k-points): 9.3 min on 16 vCPUs (Intel Xeon).", "Together these used 11 vCPU-hours."]}}